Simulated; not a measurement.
{"formula": "EuPdSn", "space_group": "Pnma", "property": "electric field gradients and quadrupole couplings", "method": {"name": "r²SCAN", "program": "our DFT code", "known_error": "In our tests on 74 crystals, none a known magnet or with a U, 83 quadrupole couplings lay typically 10% from the measured ones, but small ones can be far off, and in four salts with nearly degenerate d orbitals Fe's Mössbauer splittings were mostly 1.6 to 3 times too large."}, "notes": ["The gradients are for atoms at rest. Vzz is the tensor's principal value of largest size. A coupling is the size of eQVzz/h, for the isotope's tabulated quadrupole moment Q (Stone, IAEA, INDC(NDS)-0833, 2021).", "Spin–orbit coupling is left out, which can move the gradients at and beside Eu and Sn. In our tests it moved some heavy elements' by next to nothing, and Bi's in Bi₂Se₃ by over half.", "The gradient at Pd is what is left of large parts that cancel. In our repeats of gradients over 0.3 × 10²¹ V/m² that passed our other checks, our DFT code's and VASP's sizes differed by over a quarter at 3 of 36 sites of Pd and 12 of 55 of Pt.", "We haven't compared a gradient at Eu with measurement, so the known error doesn't cover it.", "The gradients are those of the magnetic state, whose order, uneven filling of the orbitals or slight distortion can give a site a gradient or an asymmetry that the structure's symmetry forbids. Where it makes a site's atoms differ, the largest is given. An NQR line leaves out the hyperfine field of that order, which would split it.", "The remaining notes are on the crystal's structure and ground state.", "r²SCAN puts Eu's filled 4f levels too high, which narrows the gap of a compound of divalent Eu or closes it, and its volume can be 5% too small.", "r²SCAN can choose the wrong magnetic order in a metal."], "caution": "Some of these results are doubtful; see the notes after them.", "values": {"sites": {"Eu": {"Vzz_1e21_V_per_m2": 5.99, "asymmetry": 0.29, "Vzz_axis": "along c", "isotope": "151Eu", "quadrupole_coupling_size_MHz": 131, "highest_NQR_line_MHz": 38.6}, "Pd": {"Vzz_1e21_V_per_m2": 7.83, "asymmetry": 0.24, "isotope": "105Pd", "quadrupole_coupling_size_MHz": 125, "highest_NQR_line_MHz": 37.1}, "Sn": {"Vzz_1e21_V_per_m2": 9.91, "asymmetry": 0.67}}}, "structure": {"cell": {"a": 7.544, "b": 4.735, "c": 7.957}, "sites": [["Eu", "4c", 0.0214, 0.25, 0.188], ["Pd", "4c", 0.2976, 0.25, 0.9017], ["Sn", "4c", 0.17, 0.25, 0.5787]], "relaxed_in": "r²SCAN", "starting_structure": "a calculated one from the Materials Project"}, "ground_state": {"method": "r²SCAN", "program": "our DFT code", "energy_above_hull_meV_per_atom": 0, "magnetic_order": "antiferromagnetic"}, "notes_on_the_results": {"notes": ["At Pd and Sn, a coarser mesh of k-points may change the gradient by up to a quarter, or by 0.04 × 10²¹ V/m² where it is small.", "The remaining notes are on the crystal's structure and ground state.", "Learned potentials relaxed some other structures of this formula and put them higher, and DFT didn't calculate them, so one may still be lower.", "Spin–orbit coupling takes the ground state's density of states at the Fermi level from 0.66 to 1.00 per eV per atom. So large a change may come from a sharp peak, and is then unreliable."]}, "run_times": {"this_property": ["Our DFT code, r²SCAN single point with electric field gradients, 2 runs (24 atoms, spin-polarised): 1.8 min (160 k-points) and 4.8 min (320 k-points) on 16 vCPUs (AMD EPYC)."]}}